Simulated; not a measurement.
{"material": "amorphous Ti₀.₅Zr₀.₅O₁.₄₅N₀.₃₆ on GaN", "family": "amorphous insulators on GaN and silicon carbide", "design": {"channel": "GaN", "host": "Zr", "guest": "Ti", "share": 0.5, "nitrogen": 0.2}, "what": "one periodic stack of amorphous Ti₀.₅Zr₀.₅O₁.₄₅N₀.₃₆ and GaN(0001), with two interfaces", "formula": "Ga120Ti20Zr20H18N136O65", "method": "Quenched from the melt with the learned potential PET-MAD, and partly relaxed in r²SCAN with the channel's inner planes held. The barriers use this stack's line-up, HSE06 edges for the channel, and dielectric-dependent PBE0 edges for the vibrating glass. The channel is two mirrored halves, whose backs are capped with hydrogen and face each other across a gap.", "check_against_measurements": {"summary": "Barriers for holes were compared with 18 photoemission values from three groups, mostly of simple oxides on GaN. A change of insulator within one group's values was 0.63 eV off, against 1.03 eV for predicting no change, but among the metal oxides alone it was hardly better than predicting no change. Barriers for electrons failed the same check (1.6 eV off, no better than no change), and oxynitrides, the interface's own dipole and the other properties are unchecked.", "properties": {"barrier for holes": {"bar": "missed, with an error in a change of 0.63 eV, where 0.5 was allowed and predicting no change gives 1.03", "least_change_taken_as_resolved": "0.65 eV"}}, "failed": {"barrier for electrons": "an error in a change of 1.63 eV, against a bar of 0.50 and 1.60 for predicting no change"}}, "known_limit": "Against 12 measured cases on GaN and SiC, ten of this method's conduction edges were within about 0.8 eV, as often high as low. MgO's was about 3 eV too low, and that of an oxide of Al and Ti 1.5 eV too high. So a change in the barrier for electrons between insulators was no better than predicting none.", "caveats": ["By our own rule, a cell is partly crystallised if its cations' strongest Bragg peak is over half a perfect crystal's. Glassy ones have 0.15 to 0.4 of it, and some lie between.", "The hybrid's gaps of these glasses can miss those of real films by about 2 eV either way. Silica's is 9.9 eV against a measured 8.9 (Afanas'ev and Stesmans, 2000), and MgO's barriers on GaN are 2.3 eV for holes and 0.1 for electrons, against a measured 1.2 and 2.8 (Supardan and colleagues, 2019)."], "against_photoemission": "This very pair wasn't compared. In the check's TiO₂ on GaN, the insulator's conduction edge over the channel's valence edge is 0.53 eV above one group's measured value, and the barrier for holes is 0.34 eV above one group's measured value. In the check's ZrO₂ on GaN, the insulator's conduction edge over the channel's valence edge is 0.32 eV below one group's measured value, and the barrier for holes is 0.75 eV above one group's measured value. Nitrogen moves the valence edge, and this design may miss by another amount.", "quench_ps": 13.8, "partly_crystallised": false, "strongest_bragg_peak_of_the_cations": 0.228, "barriers_ev": {"electrons": 0.855, "holes": -0.193}, "r2scan_gap_at_one_k_point_ev": 1.99, "largest_force_left_ev_angstrom": 0.07, "structure_from_learned_potential": {"lattice_angstrom": [[9.567, 5.524, 0.0], [-9.567, 5.524, 0.0], [0.0, 0.0, 44.739]], "sites_fractional": [["Ga", 0.9917, 0.4957, 0.6299], ["Ga", 0.1647, 0.8314, 0.6277], ["Ga", 0.9937, 0.9991, 0.6251], ["Ga", 0.1596, 0.3307, 0.6257], ["Ga", 0.3236, 0.6623, 0.6283], ["Ga", 0.3284, 0.1639, 0.6258], ["Ga", 0.4902, 0.5007, 0.6267], ["Ga", 0.6605, 0.8341, 0.6261], ["Ga", 0.4984, 0.0021, 0.6218], ["Ga", 0.661, 0.3403, 0.6293], ["Ga", 0.8277, 0.6709, 0.6283], ["Ga", 0.8276, 0.1631, 0.6267], ["N", 0.1573, 0.6606, 0.6136], ["N", 0.3277, 0.998, 0.6112], ["N", 0.1621, 0.1661, 0.6124], ["N", 0.3243, 0.4987, 0.6119], ["N", 0.4909, 0.8279, 0.6126], ["N", 0.4952, 0.3345, 0.6128], ["N", 0.6598, 0.6657, 0.6131], ["N", 0.8273, 0.9991, 0.6113], ["N", 0.6671, 0.1761, 0.6128], ["N", 0.8301, 0.5034, 0.615], ["N", 0.9976, 0.8322, 0.6133], ["N", 0.9931, 0.3325, 0.6136], ["Ga", 0.1654, 0.6654, 0.5697], ["Ga", 0.3316, 0.9995, 0.5682], ["Ga", 0.1664, 0.1669, 0.5687], ["Ga", 0.3324, 0.5002, 0.5688], ["Ga", 0.4984, 0.8311, 0.5687], ["Ga", 0.5, 0.3336, 0.5692], ["Ga", 0.666, 0.6663, 0.5692], ["Ga", 0.8326, 0.0001, 0.5683], ["Ga", 0.668, 0.1696, 0.5689], ["Ga", 0.8333, 0.5004, 0.5701], ["Ga", 1.0, 0.8326, 0.5693], ["Ga", 0.9992, 0.3339, 0.5694], ["N", 0.0, 0.5, 0.5548], ["N", 0.1667, 0.8333, 0.5548], ["N", 0.0, 0.0, 0.5548], ["N", 0.1667, 0.3333, 0.5548], ["N", 0.3333, 0.6667, 0.5548], ["N", 0.3333, 0.1667, 0.5548], ["N", 0.5, 0.5, 0.5548], ["N", 0.6667, 0.8333, 0.5548], ["N", 0.5, 0.0, 0.5548], ["N", 0.6667, 0.3333, 0.5548], ["N", 0.8333, 0.6667, 0.5548], ["N", 0.8333, 0.1667, 0.5548], ["Ga", 0.0, 0.5, 0.511], ["Ga", 0.1667, 0.8333, 0.511], ["Ga", 0.0, 0.0, 0.511], ["Ga", 0.1667, 0.3333, 0.511], ["Ga", 0.3333, 0.6667, 0.511], ["Ga", 0.3333, 0.1667, 0.511], ["Ga", 0.5, 0.5, 0.511], ["Ga", 0.6667, 0.8333, 0.511], ["Ga", 0.5, 0.0, 0.511], ["Ga", 0.6667, 0.3333, 0.511], ["Ga", 0.8333, 0.6667, 0.511], ["Ga", 0.8333, 0.1667, 0.511], ["N", 0.1667, 0.6667, 0.4967], ["N", 0.3333, 1.0, 0.4967], ["N", 0.1667, 0.1667, 0.4967], ["N", 0.3333, 0.5, 0.4967], ["N", 0.5, 0.8333, 0.4967], ["N", 0.5, 0.3333, 0.4967], ["N", 0.6667, 0.6667, 0.4967], ["N", 0.8333, 1.0, 0.4967], ["N", 0.6667, 0.1667, 0.4967], ["N", 0.8333, 0.5, 0.4967], ["N", 0.0, 0.8333, 0.4967], ["N", 1.0, 0.3333, 0.4967], ["Ga", 0.1667, 0.6667, 0.453], ["Ga", 0.3333, 1.0, 0.453], ["Ga", 0.1667, 0.1667, 0.453], ["Ga", 0.3333, 0.5, 0.453], ["Ga", 0.5, 0.8333, 0.453], ["Ga", 0.5, 0.3333, 0.453], ["Ga", 0.6667, 0.6667, 0.453], ["Ga", 0.8333, 1.0, 0.453], ["Ga", 0.6667, 0.1667, 0.453], ["Ga", 0.8333, 0.5, 0.453], ["Ga", 0.0, 0.8333, 0.453], ["Ga", 1.0, 0.3333, 0.453], ["N", 0.0, 0.5, 0.4387], ["N", 0.1667, 0.8333, 0.4387], ["N", 0.0, 0.0, 0.4387], ["N", 0.1667, 0.3333, 0.4387], ["N", 0.3333, 0.6667, 0.4387], ["N", 0.3333, 0.1667, 0.4387], ["N", 0.5, 0.5, 0.4387], ["N", 0.6667, 0.8333, 0.4387], ["N", 0.5, 0.0, 0.4387], ["N", 0.6667, 0.3333, 0.4387], ["N", 0.8333, 0.6667, 0.4387], ["N", 0.8333, 0.1667, 0.4387], ["Ga", 0.0, 0.5, 0.3949], ["Ga", 0.1667, 0.8333, 0.3949], ["Ga", 0.0, 0.0, 0.3949], ["Ga", 0.1667, 0.3333, 0.3949], ["Ga", 0.3333, 0.6667, 0.3949], ["Ga", 0.3333, 0.1667, 0.3949], ["Ga", 0.5, 0.5, 0.3949], ["Ga", 0.6667, 0.8333, 0.3949], ["Ga", 0.5, 0.0, 0.3949], ["Ga", 0.6667, 0.3333, 0.3949], ["Ga", 0.8333, 0.6667, 0.3949], ["Ga", 0.8333, 0.1667, 0.3949], ["N", 0.1667, 0.6667, 0.3806], ["N", 0.3333, 1.0, 0.3806], ["N", 0.1667, 0.1667, 0.3806], ["N", 0.3333, 0.5, 0.3806], ["N", 0.5, 0.8333, 0.3806], ["N", 0.5, 0.3333, 0.3806], ["N", 0.6667, 0.6667, 0.3806], ["N", 0.8333, 1.0, 0.3806], ["N", 0.6667, 0.1667, 0.3806], ["N", 0.8333, 0.5, 0.3806], ["N", 0.0, 0.8333, 0.3806], ["N", 1.0, 0.3333, 0.3806], ["H", 0.3333, 1.0, 0.3578], ["H", 0.1667, 0.1667, 0.3578], ["H", 0.3333, 0.5, 0.3578], ["H", 0.5, 0.8333, 0.3578], ["H", 0.6667, 0.6667, 0.3578], ["H", 0.6667, 0.1667, 0.3578], ["H", 0.8333, 0.5, 0.3578], ["H", 0.0, 0.8333, 0.3578], ["H", 1.0, 0.3333, 0.3578], ["Ga", 0.0009, 0.496, 0.003], ["Ga", 0.1703, 0.8318, 0.0011], ["Ga", 0.0062, 0.0034, 0.0007], ["Ga", 0.1736, 0.3347, 0.0002], ["Ga", 0.3375, 0.6648, 0.9989], ["Ga", 0.3354, 0.1659, 0.9995], ["Ga", 0.5094, 0.5067, 0.9982], ["Ga", 0.6764, 0.8397, 0.998], ["Ga", 0.5043, 0.0017, 0.9973], ["Ga", 0.667, 0.333, 0.0014], ["Ga", 0.8371, 0.6676, 0.0084], ["Ga", 0.8383, 0.1706, 0.9996], ["N", 0.1696, 0.6653, 0.0147], ["N", 0.3368, 0.999, 0.0142], ["N", 0.1713, 0.167, 0.0148], ["N", 0.3408, 0.5022, 0.0145], ["N", 0.5063, 0.8345, 0.0124], ["N", 0.5002, 0.336, 0.0139], ["N", 0.6729, 0.6733, 0.015], ["N", 0.8391, 0.0038, 0.0139], ["N", 0.6703, 0.1665, 0.0143], ["N", 0.8345, 0.4996, 0.0157], ["N", 0.0043, 0.8355, 0.015], ["N", 0.0055, 0.3321, 0.0152], ["Ga", 0.1681, 0.6668, 0.0582], ["Ga", 0.3349, 0.0006, 0.0577], ["Ga", 0.168, 0.1674, 0.0581], ["Ga", 0.3343, 0.5005, 0.0577], ["Ga", 0.5008, 0.8338, 0.0568], ["Ga", 0.4992, 0.3338, 0.0576], ["Ga", 0.6649, 0.6674, 0.0588], ["Ga", 0.8336, 0.0004, 0.0577], ["Ga", 0.6668, 0.1655, 0.0577], ["Ga", 0.8331, 0.4982, 0.0596], ["Ga", 0.0024, 0.8356, 0.0592], ["Ga", 0.0008, 0.3321, 0.0584], ["N", 0.0, 0.5, 0.0724], ["N", 0.1667, 0.8333, 0.0724], ["N", 0.0, 0.0, 0.0724], ["N", 0.1667, 0.3333, 0.0724], ["N", 0.3333, 0.6667, 0.0724], ["N", 0.3333, 0.1667, 0.0724], ["N", 0.5, 0.5, 0.0724], ["N", 0.6667, 0.8333, 0.0724], ["N", 0.5, 0.0, 0.0724], ["N", 0.6667, 0.3333, 0.0724], ["N", 0.8333, 0.6667, 0.0724], ["N", 0.8333, 0.1667, 0.0724], ["Ga", 0.0, 0.5, 0.1161], ["Ga", 0.1667, 0.8333, 0.1161], ["Ga", 0.0, 0.0, 0.1161], ["Ga", 0.1667, 0.3333, 0.1161], ["Ga", 0.3333, 0.6667, 0.1161], ["Ga", 0.3333, 0.1667, 0.1161], ["Ga", 0.5, 0.5, 0.1161], ["Ga", 0.6667, 0.8333, 0.1161], ["Ga", 0.5, 0.0, 0.1161], ["Ga", 0.6667, 0.3333, 0.1161], ["Ga", 0.8333, 0.6667, 0.1161], ["Ga", 0.8333, 0.1667, 0.1161], ["N", 0.1667, 0.6667, 0.1304], ["N", 0.3333, 1.0, 0.1304], ["N", 0.1667, 0.1667, 0.1304], ["N", 0.3333, 0.5, 0.1304], ["N", 0.5, 0.8333, 0.1304], ["N", 0.5, 0.3333, 0.1304], ["N", 0.6667, 0.6667, 0.1304], ["N", 0.8333, 1.0, 0.1304], ["N", 0.6667, 0.1667, 0.1304], ["N", 0.8333, 0.5, 0.1304], ["N", 0.0, 0.8333, 0.1304], ["N", 1.0, 0.3333, 0.1304], ["Ga", 0.1667, 0.6667, 0.1742], ["Ga", 0.3333, 1.0, 0.1742], ["Ga", 0.1667, 0.1667, 0.1742], ["Ga", 0.3333, 0.5, 0.1742], ["Ga", 0.5, 0.8333, 0.1742], ["Ga", 0.5, 0.3333, 0.1742], ["Ga", 0.6667, 0.6667, 0.1742], ["Ga", 0.8333, 1.0, 0.1742], ["Ga", 0.6667, 0.1667, 0.1742], ["Ga", 0.8333, 0.5, 0.1742], ["Ga", 0.0, 0.8333, 0.1742], ["Ga", 1.0, 0.3333, 0.1742], ["N", 0.0, 0.5, 0.1885], ["N", 0.1667, 0.8333, 0.1885], ["N", 0.0, 0.0, 0.1885], ["N", 0.1667, 0.3333, 0.1885], ["N", 0.3333, 0.6667, 0.1885], ["N", 0.3333, 0.1667, 0.1885], ["N", 0.5, 0.5, 0.1885], ["N", 0.6667, 0.8333, 0.1885], ["N", 0.5, 0.0, 0.1885], ["N", 0.6667, 0.3333, 0.1885], ["N", 0.8333, 0.6667, 0.1885], ["N", 0.8333, 0.1667, 0.1885], ["Ga", 0.0, 0.5, 0.2322], ["Ga", 0.1667, 0.8333, 0.2322], ["Ga", 0.0, 0.0, 0.2322], ["Ga", 0.1667, 0.3333, 0.2322], ["Ga", 0.3333, 0.6667, 0.2322], ["Ga", 0.3333, 0.1667, 0.2322], ["Ga", 0.5, 0.5, 0.2322], ["Ga", 0.6667, 0.8333, 0.2322], ["Ga", 0.5, 0.0, 0.2322], ["Ga", 0.6667, 0.3333, 0.2322], ["Ga", 0.8333, 0.6667, 0.2322], ["Ga", 0.8333, 0.1667, 0.2322], ["N", 0.1667, 0.6667, 0.2465], ["N", 0.3333, 1.0, 0.2465], ["N", 0.1667, 0.1667, 0.2465], ["N", 0.3333, 0.5, 0.2465], ["N", 0.5, 0.8333, 0.2465], ["N", 0.5, 0.3333, 0.2465], ["N", 0.6667, 0.6667, 0.2465], ["N", 0.8333, 1.0, 0.2465], ["N", 0.6667, 0.1667, 0.2465], ["N", 0.8333, 0.5, 0.2465], ["N", 0.0, 0.8333, 0.2465], ["N", 1.0, 0.3333, 0.2465], ["H", 0.3333, 1.0, 0.2693], ["H", 0.1667, 0.1667, 0.2693], ["H", 0.3333, 0.5, 0.2693], ["H", 0.5, 0.8333, 0.2693], ["H", 0.6667, 0.6667, 0.2693], ["H", 0.6667, 0.1667, 0.2693], ["H", 0.8333, 0.5, 0.2693], ["H", 0.0, 0.8333, 0.2693], ["H", 1.0, 0.3333, 0.2693], ["O", 0.1343, 0.3175, 0.6687], ["O", 0.7488, 0.7129, 0.7228], ["O", 0.1362, 0.9039, 0.7706], ["Ti", 0.2798, 0.4622, 0.6889], ["N", 0.6133, 0.011, 0.7612], ["N", 0.2619, 0.7625, 0.9114], ["Zr", 0.942, 0.2947, 0.7008], ["Ti", 0.07, 0.3907, 0.8779], ["N", 0.1403, 0.698, 0.8022], ["Zr", 0.4212, 0.3536, 0.7609], ["Zr", 0.1321, 0.6582, 0.6982], ["N", 0.5477, 0.5611, 0.9574], ["Ti", 0.6389, 0.2966, 0.8233], ["Ti", 0.8137, 0.8551, 0.6903], ["N", 0.3185, 0.6532, 0.9564], ["O", 0.4698, 0.7609, 0.8486], ["O", 0.1416, 0.565, 0.852], ["Ti", 0.1504, 0.6436, 0.9422], ["Zr", 0.0679, 0.2665, 0.7654], ["Zr", 0.9097, 0.055, 0.9296], ["N", 0.3283, 0.1513, 0.6683], ["O", 0.7056, 0.2101, 0.799], ["O", 0.9042, 0.3324, 0.8504], ["Ti", 0.6261, 0.837, 0.8702], ["O", 0.0606, 0.8068, 0.9016], ["Ti", 0.8351, 0.9446, 0.8121], ["O", 0.9913, 0.7088, 0.8498], ["N", 0.3489, 0.6218, 0.8034], ["O", 0.6733, 0.8638, 0.667], ["O", 0.8365, 0.8963, 0.7709], ["O", 0.8222, 0.1492, 0.6684], ["Zr", 0.2694, 0.6052, 0.7616], ["O", 0.7304, 0.9489, 0.7163], ["Ti", 0.51, 0.6431, 0.8175], ["O", 0.2194, 0.9959, 0.8242], ["O", 0.5646, 0.56, 0.7829], ["O", 0.5927, 0.9716, 0.8936], ["O", 0.0408, 0.1976, 0.7214], ["O", 0.9806, 0.9952, 0.6663], ["O", 0.9645, 0.6616, 0.7195], ["O", 0.1484, 0.487, 0.7175], ["O", 0.3321, 0.1384, 0.9582], ["O", 0.6255, 0.8389, 0.7985], ["O", 0.7934, 0.912, 0.8981], ["O", 0.2465, 0.0114, 0.7181], ["Zr", 0.7473, 0.1614, 0.8733], ["Zr", 0.9535, 0.8094, 0.7494], ["Ti", 0.3394, 0.3767, 0.8711], ["N", 0.4087, 0.9284, 0.8019], ["O", 0.0748, 0.4343, 0.786], ["O", 0.5279, 0.7076, 0.9076], ["Zr", 0.147, 0.1413, 0.8248], ["O", 0.4692, 0.1777, 0.7536], ["Ti", 0.3447, 0.9919, 0.6845], ["O", 0.2386, 0.7503, 0.7375], ["N", 0.5754, 0.1721, 0.8545], ["O", 0.8651, 0.1856, 0.9581], ["O", 0.9837, 0.483, 0.9622], ["O", 0.5529, 0.4278, 0.7217], ["O", 0.2514, 0.4624, 0.8951], ["O", 0.6593, 0.3281, 0.9612], ["Ti", 0.5983, 0.001, 0.8026], ["Zr", 0.5202, 0.1818, 0.9349], ["O", 0.8878, 0.7068, 0.7909], ["O", 0.5321, 0.336, 0.8001], ["Zr", 0.3632, 0.0499, 0.8587], ["O", 0.2025, 0.3376, 0.9599], ["N", 0.7501, 0.4557, 0.7542], ["O", 0.7158, 0.2657, 0.9099], ["O", 0.8117, 0.6955, 0.6697], ["Ti", 0.6452, 0.8587, 0.7535], ["O", 0.5157, 0.0199, 0.6625], ["Zr", 0.7551, 0.5453, 0.706], ["O", 0.648, 0.3894, 0.6705], ["Zr", 0.1686, 0.9762, 0.9311], ["N", 0.0311, 0.5121, 0.907], ["N", 0.9344, 0.2316, 0.903], ["O", 0.7124, 0.2077, 0.7077], ["Zr", 0.9121, 0.8263, 0.8772], ["N", 0.9743, 0.9407, 0.8339], ["O", 0.7249, 0.8668, 0.9563], ["Ti", 0.7223, 0.5325, 0.7871], ["O", 0.4612, 0.9695, 0.7139], ["O", 0.0257, 0.0057, 0.9594], ["O", 0.3191, 0.2097, 0.8546], ["O", 0.1467, 0.2954, 0.8523], ["O", 0.3478, 0.0607, 0.9039], ["Zr", 0.3498, 0.9635, 0.7547], ["O", 0.139, 0.8052, 0.9599], ["Ti", 0.6392, 0.0244, 0.6921], ["Zr", 0.6896, 0.2379, 0.7523], ["O", 0.2261, 0.2118, 0.7828], ["O", 0.9682, 0.1365, 0.8014], ["O", 0.4637, 0.5039, 0.8457], ["O", 0.4719, 0.7168, 0.7457], ["O", 0.2856, 0.6186, 0.6699], ["O", 0.2827, 0.4281, 0.7573], ["Ti", 0.6665, 0.7036, 0.9312], ["O", 0.8977, 0.2841, 0.746], ["O", 0.7813, 0.6748, 0.9076], ["O", 0.2767, 0.8382, 0.8583], ["O", 0.0537, 0.028, 0.9031], ["N", 0.4375, 0.4782, 0.668], ["Zr", 0.3521, 0.4767, 0.9351], ["O", 0.7299, 0.013, 0.8408], ["O", 0.9754, 0.9421, 0.7176], ["N", 0.1994, 0.8273, 0.6694], ["O", 0.4148, 0.3687, 0.9068], ["O", 0.305, 0.303, 0.7124], ["N", 0.5053, 0.0098, 0.955], ["Ti", 0.3118, 0.7557, 0.8239], ["Zr", 0.1432, 0.1078, 0.6978], ["Ti", 0.4592, 0.339, 0.6853], ["O", 0.7933, 0.474, 0.8209], ["Ti", 0.1214, 0.6915, 0.8818], ["O", 0.7161, 0.7667, 0.8468], ["Zr", 0.9971, 0.5002, 0.8185], ["Ti", 0.0691, 0.8169, 0.8134], ["O", 0.9739, 0.4776, 0.6736], ["Zr", 0.4549, 0.8403, 0.9272], ["Ti", 0.8874, 0.3429, 0.9302]]}, "structure_after_r2scan": {"lattice_angstrom": [[9.567, 5.524, 0.0], [-9.567, 5.524, 0.0], [0.0, 0.0, 44.739]], "sites_fractional": [["Ga", 0.9936, 0.4949, 0.6299], ["Ga", 0.1666, 0.8308, 0.6283], ["Ga", 0.9942, 0.9986, 0.6245], ["Ga", 0.1596, 0.3303, 0.6249], ["Ga", 0.3251, 0.6618, 0.6283], ["Ga", 0.3305, 0.1629, 0.6254], ["Ga", 0.4921, 0.5005, 0.6261], ["Ga", 0.6622, 0.8327, 0.626], ["Ga", 0.4999, 0.0012, 0.6225], ["Ga", 0.6627, 0.3403, 0.6294], ["Ga", 0.8291, 0.6696, 0.6283], ["Ga", 0.8279, 0.1625, 0.6267], ["N", 0.1587, 0.6604, 0.6136], ["N", 0.3295, 0.9963, 0.6111], ["N", 0.1635, 0.1656, 0.612], ["N", 0.3252, 0.4985, 0.6115], ["N", 0.4927, 0.8276, 0.6126], ["N", 0.497, 0.334, 0.6124], ["N", 0.6621, 0.6653, 0.6126], ["N", 0.8279, 0.9988, 0.6111], ["N", 0.6672, 0.175, 0.6128], ["N", 0.8319, 0.5028, 0.6148], ["N", 0.9993, 0.8318, 0.6133], ["N", 0.9929, 0.3317, 0.6129], ["Ga", 0.1655, 0.6655, 0.5699], ["Ga", 0.3319, 0.999, 0.5683], ["Ga", 0.1666, 0.1668, 0.5686], ["Ga", 0.3326, 0.5004, 0.5687], ["Ga", 0.4985, 0.8312, 0.569], ["Ga", 0.5004, 0.3336, 0.5692], ["Ga", 0.6664, 0.6664, 0.5692], ["Ga", 0.8325, 0.0001, 0.5683], ["Ga", 0.6678, 0.1695, 0.5691], ["Ga", 0.8335, 0.5004, 0.5703], ["Ga", 0.0003, 0.8324, 0.5695], ["Ga", 0.9988, 0.3339, 0.5693], ["N", 0.0, 0.5, 0.5548], ["N", 0.1667, 0.8333, 0.5548], ["N", 0.0, 0.0, 0.5548], ["N", 0.1667, 0.3333, 0.5548], ["N", 0.3333, 0.6667, 0.5548], ["N", 0.3333, 0.1667, 0.5548], ["N", 0.5, 0.5, 0.5548], ["N", 0.6667, 0.8333, 0.5548], ["N", 0.5, 0.0, 0.5548], ["N", 0.6667, 0.3333, 0.5548], ["N", 0.8333, 0.6667, 0.5548], ["N", 0.8333, 0.1667, 0.5548], ["Ga", 0.0, 0.5, 0.511], ["Ga", 0.1667, 0.8333, 0.511], ["Ga", 0.0, 0.0, 0.511], ["Ga", 0.1667, 0.3333, 0.511], ["Ga", 0.3333, 0.6667, 0.511], ["Ga", 0.3333, 0.1667, 0.511], ["Ga", 0.5, 0.5, 0.511], ["Ga", 0.6667, 0.8333, 0.511], ["Ga", 0.5, 0.0, 0.511], ["Ga", 0.6667, 0.3333, 0.511], ["Ga", 0.8333, 0.6667, 0.511], ["Ga", 0.8333, 0.1667, 0.511], ["N", 0.1667, 0.6667, 0.4967], ["N", 0.3333, 1.0, 0.4967], ["N", 0.1667, 0.1667, 0.4967], ["N", 0.3333, 0.5, 0.4967], ["N", 0.5, 0.8333, 0.4967], ["N", 0.5, 0.3333, 0.4967], ["N", 0.6667, 0.6667, 0.4967], ["N", 0.8333, 1.0, 0.4967], ["N", 0.6667, 0.1667, 0.4967], ["N", 0.8333, 0.5, 0.4967], ["N", 0.0, 0.8333, 0.4967], ["N", 1.0, 0.3333, 0.4967], ["Ga", 0.1667, 0.6667, 0.453], ["Ga", 0.3333, 1.0, 0.453], ["Ga", 0.1667, 0.1667, 0.453], ["Ga", 0.3333, 0.5, 0.453], ["Ga", 0.5, 0.8333, 0.453], ["Ga", 0.5, 0.3333, 0.453], ["Ga", 0.6667, 0.6667, 0.453], ["Ga", 0.8333, 1.0, 0.453], ["Ga", 0.6667, 0.1667, 0.453], ["Ga", 0.8333, 0.5, 0.453], ["Ga", 0.0, 0.8333, 0.453], ["Ga", 1.0, 0.3333, 0.453], ["N", 0.0, 0.5, 0.4387], ["N", 0.1667, 0.8333, 0.4387], ["N", 0.0, 0.0, 0.4387], ["N", 0.1667, 0.3333, 0.4387], ["N", 0.3333, 0.6667, 0.4387], ["N", 0.3333, 0.1667, 0.4387], ["N", 0.5, 0.5, 0.4387], ["N", 0.6667, 0.8333, 0.4387], ["N", 0.5, 0.0, 0.4387], ["N", 0.6667, 0.3333, 0.4387], ["N", 0.8333, 0.6667, 0.4387], ["N", 0.8333, 0.1667, 0.4387], ["Ga", 0.0, 0.5, 0.3949], ["Ga", 0.1667, 0.8333, 0.3949], ["Ga", 0.0, 0.0, 0.3949], ["Ga", 0.1667, 0.3333, 0.3949], ["Ga", 0.3333, 0.6667, 0.3949], ["Ga", 0.3333, 0.1667, 0.3949], ["Ga", 0.5, 0.5, 0.3949], ["Ga", 0.6667, 0.8333, 0.3949], ["Ga", 0.5, 0.0, 0.3949], ["Ga", 0.6667, 0.3333, 0.3949], ["Ga", 0.8333, 0.6667, 0.3949], ["Ga", 0.8333, 0.1667, 0.3949], ["N", 0.1667, 0.6667, 0.3806], ["N", 0.3333, 1.0, 0.3806], ["N", 0.1667, 0.1667, 0.3806], ["N", 0.3333, 0.5, 0.3806], ["N", 0.5, 0.8333, 0.3806], ["N", 0.5, 0.3333, 0.3806], ["N", 0.6667, 0.6667, 0.3806], ["N", 0.8333, 1.0, 0.3806], ["N", 0.6667, 0.1667, 0.3806], ["N", 0.8333, 0.5, 0.3806], ["N", 0.0, 0.8333, 0.3806], ["N", 1.0, 0.3333, 0.3806], ["H", 0.3333, 1.0, 0.3578], ["H", 0.1667, 0.1667, 0.3578], ["H", 0.3333, 0.5, 0.3578], ["H", 0.5, 0.8333, 0.3578], ["H", 0.6667, 0.6667, 0.3578], ["H", 0.6667, 0.1667, 0.3578], ["H", 0.8333, 0.5, 0.3578], ["H", 0.0, 0.8333, 0.3578], ["H", 1.0, 0.3333, 0.3578], ["Ga", 0.0017, 0.4966, 0.0028], ["Ga", 0.1707, 0.8323, 0.0011], ["Ga", 0.0066, 0.0034, 0.0008], ["Ga", 0.1721, 0.3331, 0.0001], ["Ga", 0.336, 0.664, 0.9987], ["Ga", 0.3361, 0.166, 0.9993], ["Ga", 0.5081, 0.5053, 0.9992], ["Ga", 0.6754, 0.8412, 0.9991], ["Ga", 0.5041, 0.0021, 0.9974], ["Ga", 0.668, 0.3331, 0.0004], ["Ga", 0.8374, 0.6678, 0.008], ["Ga", 0.8382, 0.171, 0.9997], ["N", 0.1696, 0.6656, 0.015], ["N", 0.3369, 0.9994, 0.0143], ["N", 0.172, 0.1671, 0.0149], ["N", 0.339, 0.5011, 0.0146], ["N", 0.5048, 0.8341, 0.0128], ["N", 0.5018, 0.3352, 0.014], ["N", 0.6734, 0.674, 0.0151], ["N", 0.84, 0.0045, 0.0142], ["N", 0.6704, 0.167, 0.0143], ["N", 0.8348, 0.4997, 0.0155], ["N", 0.0045, 0.8353, 0.0151], ["N", 0.0056, 0.3326, 0.0153], ["Ga", 0.168, 0.6668, 0.0582], ["Ga", 0.3349, 0.0007, 0.0576], ["Ga", 0.1682, 0.1675, 0.058], ["Ga", 0.3337, 0.5003, 0.0576], ["Ga", 0.5002, 0.8337, 0.0569], ["Ga", 0.4994, 0.3334, 0.0575], ["Ga", 0.6653, 0.6676, 0.0588], ["Ga", 0.834, 0.0008, 0.0577], ["Ga", 0.6667, 0.1657, 0.0576], ["Ga", 0.8329, 0.498, 0.0593], ["Ga", 0.0024, 0.8356, 0.0591], ["Ga", 0.0009, 0.3322, 0.0583], ["N", 0.0, 0.5, 0.0724], ["N", 0.1667, 0.8333, 0.0724], ["N", 0.0, 0.0, 0.0724], ["N", 0.1667, 0.3333, 0.0724], ["N", 0.3333, 0.6667, 0.0724], ["N", 0.3333, 0.1667, 0.0724], ["N", 0.5, 0.5, 0.0724], ["N", 0.6667, 0.8333, 0.0724], ["N", 0.5, 0.0, 0.0724], ["N", 0.6667, 0.3333, 0.0724], ["N", 0.8333, 0.6667, 0.0724], ["N", 0.8333, 0.1667, 0.0724], ["Ga", 0.0, 0.5, 0.1161], ["Ga", 0.1667, 0.8333, 0.1161], ["Ga", 0.0, 0.0, 0.1161], ["Ga", 0.1667, 0.3333, 0.1161], ["Ga", 0.3333, 0.6667, 0.1161], ["Ga", 0.3333, 0.1667, 0.1161], ["Ga", 0.5, 0.5, 0.1161], ["Ga", 0.6667, 0.8333, 0.1161], ["Ga", 0.5, 0.0, 0.1161], ["Ga", 0.6667, 0.3333, 0.1161], ["Ga", 0.8333, 0.6667, 0.1161], ["Ga", 0.8333, 0.1667, 0.1161], ["N", 0.1667, 0.6667, 0.1304], ["N", 0.3333, 1.0, 0.1304], ["N", 0.1667, 0.1667, 0.1304], ["N", 0.3333, 0.5, 0.1304], ["N", 0.5, 0.8333, 0.1304], ["N", 0.5, 0.3333, 0.1304], ["N", 0.6667, 0.6667, 0.1304], ["N", 0.8333, 1.0, 0.1304], ["N", 0.6667, 0.1667, 0.1304], ["N", 0.8333, 0.5, 0.1304], ["N", 0.0, 0.8333, 0.1304], ["N", 1.0, 0.3333, 0.1304], ["Ga", 0.1667, 0.6667, 0.1742], ["Ga", 0.3333, 1.0, 0.1742], ["Ga", 0.1667, 0.1667, 0.1742], ["Ga", 0.3333, 0.5, 0.1742], ["Ga", 0.5, 0.8333, 0.1742], ["Ga", 0.5, 0.3333, 0.1742], ["Ga", 0.6667, 0.6667, 0.1742], ["Ga", 0.8333, 1.0, 0.1742], ["Ga", 0.6667, 0.1667, 0.1742], ["Ga", 0.8333, 0.5, 0.1742], ["Ga", 0.0, 0.8333, 0.1742], ["Ga", 1.0, 0.3333, 0.1742], ["N", 0.0, 0.5, 0.1885], ["N", 0.1667, 0.8333, 0.1885], ["N", 0.0, 0.0, 0.1885], ["N", 0.1667, 0.3333, 0.1885], ["N", 0.3333, 0.6667, 0.1885], ["N", 0.3333, 0.1667, 0.1885], ["N", 0.5, 0.5, 0.1885], ["N", 0.6667, 0.8333, 0.1885], ["N", 0.5, 0.0, 0.1885], ["N", 0.6667, 0.3333, 0.1885], ["N", 0.8333, 0.6667, 0.1885], ["N", 0.8333, 0.1667, 0.1885], ["Ga", 0.0, 0.5, 0.2322], ["Ga", 0.1667, 0.8333, 0.2322], ["Ga", 0.0, 0.0, 0.2322], ["Ga", 0.1667, 0.3333, 0.2322], ["Ga", 0.3333, 0.6667, 0.2322], ["Ga", 0.3333, 0.1667, 0.2322], ["Ga", 0.5, 0.5, 0.2322], ["Ga", 0.6667, 0.8333, 0.2322], ["Ga", 0.5, 0.0, 0.2322], ["Ga", 0.6667, 0.3333, 0.2322], ["Ga", 0.8333, 0.6667, 0.2322], ["Ga", 0.8333, 0.1667, 0.2322], ["N", 0.1667, 0.6667, 0.2465], ["N", 0.3333, 1.0, 0.2465], ["N", 0.1667, 0.1667, 0.2465], ["N", 0.3333, 0.5, 0.2465], ["N", 0.5, 0.8333, 0.2465], ["N", 0.5, 0.3333, 0.2465], ["N", 0.6667, 0.6667, 0.2465], ["N", 0.8333, 1.0, 0.2465], ["N", 0.6667, 0.1667, 0.2465], ["N", 0.8333, 0.5, 0.2465], ["N", 0.0, 0.8333, 0.2465], ["N", 1.0, 0.3333, 0.2465], ["H", 0.3333, 1.0, 0.2693], ["H", 0.1667, 0.1667, 0.2693], ["H", 0.3333, 0.5, 0.2693], ["H", 0.5, 0.8333, 0.2693], ["H", 0.6667, 0.6667, 0.2693], ["H", 0.6667, 0.1667, 0.2693], ["H", 0.8333, 0.5, 0.2693], ["H", 0.0, 0.8333, 0.2693], ["H", 1.0, 0.3333, 0.2693], ["O", 0.1328, 0.317, 0.6669], ["O", 0.7536, 0.7125, 0.7226], ["O", 0.1433, 0.9032, 0.7699], ["Ti", 0.2822, 0.456, 0.6874], ["N", 0.6432, 0.0197, 0.7625], ["N", 0.2619, 0.7594, 0.9107], ["Zr", 0.9453, 0.2928, 0.6998], ["Ti", 0.0728, 0.3944, 0.8789], ["N", 0.1331, 0.693, 0.8049], ["Zr", 0.4521, 0.3571, 0.7645], ["Zr", 0.1373, 0.6557, 0.6984], ["N", 0.5418, 0.5528, 0.9586], ["Ti", 0.6735, 0.3013, 0.8266], ["Ti", 0.8182, 0.8526, 0.6896], ["N", 0.3161, 0.651, 0.9563], ["O", 0.4827, 0.7727, 0.846], ["O", 0.1432, 0.5639, 0.8527], ["Ti", 0.1499, 0.6459, 0.942], ["Zr", 0.0995, 0.2797, 0.7619], ["Zr", 0.9162, 0.0654, 0.9305], ["N", 0.3336, 0.1476, 0.6674], ["O", 0.7236, 0.2128, 0.7991], ["O", 0.9039, 0.3219, 0.851], ["Ti", 0.622, 0.8238, 0.8727], ["O", 0.0671, 0.8142, 0.9027], ["Ti", 0.8549, 0.974, 0.8091], ["O", 0.9946, 0.7323, 0.8523], ["N", 0.3561, 0.6264, 0.8021], ["O", 0.6761, 0.8543, 0.6666], ["O", 0.8568, 0.9107, 0.7683], ["O", 0.8217, 0.1498, 0.6678], ["Zr", 0.3021, 0.6113, 0.7578], ["O", 0.7437, 0.9548, 0.7148], ["Ti", 0.5151, 0.6475, 0.8169], ["O", 0.2224, 0.9991, 0.8244], ["O", 0.5761, 0.5581, 0.7857], ["O", 0.5725, 0.9601, 0.8927], ["O", 0.0418, 0.1919, 0.7198], ["O", 0.9811, 0.9957, 0.6653], ["O", 0.9668, 0.6537, 0.7192], ["O", 0.1619, 0.4854, 0.717], ["O", 0.3382, 0.143, 0.9582], ["O", 0.6434, 0.8396, 0.7981], ["O", 0.7998, 0.9639, 0.894], ["O", 0.2597, 0.0223, 0.7182], ["Zr", 0.7571, 0.1413, 0.8753], ["Zr", 0.9584, 0.8055, 0.7494], ["Ti", 0.3414, 0.3791, 0.8711], ["N", 0.4127, 0.9238, 0.7996], ["O", 0.1043, 0.4427, 0.7821], ["O", 0.5322, 0.7073, 0.9085], ["Zr", 0.1609, 0.1507, 0.8246], ["O", 0.4822, 0.1793, 0.7569], ["Ti", 0.3502, 0.9921, 0.685], ["O", 0.2493, 0.75, 0.7366], ["N", 0.5856, 0.156, 0.853], ["O", 0.8627, 0.1843, 0.9587], ["O", 0.9887, 0.485, 0.9621], ["O", 0.5514, 0.4186, 0.7213], ["O", 0.2533, 0.4658, 0.8959], ["O", 0.6697, 0.3303, 0.9601], ["Ti", 0.6071, 0.0003, 0.8035], ["Zr", 0.5247, 0.1812, 0.9344], ["O", 0.8924, 0.7164, 0.7917], ["O", 0.5628, 0.3434, 0.8051], ["Zr", 0.3726, 0.0522, 0.8584], ["O", 0.1938, 0.3293, 0.9596], ["N", 0.7484, 0.458, 0.7554], ["O", 0.7162, 0.2575, 0.9088], ["O", 0.8162, 0.6925, 0.6694], ["Ti", 0.67, 0.8687, 0.7533], ["O", 0.5176, 0.0166, 0.6631], ["Zr", 0.7562, 0.5435, 0.7063], ["O", 0.6511, 0.3882, 0.6701], ["Zr", 0.1721, 0.98, 0.9311], ["N", 0.0227, 0.5152, 0.9062], ["N", 0.9466, 0.243, 0.9051], ["O", 0.7178, 0.2081, 0.7084], ["Zr", 0.9213, 0.8441, 0.8775], ["N", 0.9756, 0.9574, 0.8336], ["O", 0.7151, 0.8686, 0.9571], ["Ti", 0.7377, 0.5353, 0.79], ["O", 0.4708, 0.9768, 0.7154], ["O", 0.0248, 0.0029, 0.9598], ["O", 0.331, 0.2163, 0.8545], ["O", 0.153, 0.3005, 0.8525], ["O", 0.3536, 0.0644, 0.9036], ["Zr", 0.3487, 0.9656, 0.7553], ["O", 0.1446, 0.8085, 0.9602], ["Ti", 0.6416, 0.0257, 0.6937], ["Zr", 0.7073, 0.2417, 0.7535], ["O", 0.2507, 0.2248, 0.7833], ["O", 0.9932, 0.1562, 0.7983], ["O", 0.4624, 0.51, 0.8463], ["O", 0.4973, 0.7258, 0.7434], ["O", 0.2882, 0.618, 0.6691], ["O", 0.315, 0.4344, 0.754], ["Ti", 0.6619, 0.7043, 0.9352], ["O", 0.9124, 0.2969, 0.7447], ["O", 0.8023, 0.7194, 0.9135], ["O", 0.2787, 0.8401, 0.8573], ["O", 0.0575, 0.0351, 0.9037], ["N", 0.4443, 0.4789, 0.667], ["Zr", 0.3477, 0.469, 0.9357], ["O", 0.7425, 0.0189, 0.8377], ["O", 0.9866, 0.9329, 0.7159], ["N", 0.2022, 0.8281, 0.67], ["O", 0.4146, 0.369, 0.9073], ["O", 0.3002, 0.3032, 0.7078], ["N", 0.505, 0.0092, 0.9553], ["Ti", 0.3156, 0.7584, 0.8228], ["Zr", 0.1451, 0.1034, 0.6961], ["Ti", 0.4607, 0.3371, 0.6849], ["O", 0.8298, 0.483, 0.82], ["Ti", 0.1211, 0.6954, 0.8814], ["O", 0.7193, 0.7537, 0.8552], ["Zr", 0.0159, 0.4825, 0.8168], ["Ti", 0.071, 0.8162, 0.8146], ["O", 0.9802, 0.476, 0.6731], ["Zr", 0.4544, 0.8406, 0.9277], ["Ti", 0.8865, 0.3482, 0.93]]}, "definitions": "The barrier for holes is the channel's valence edge less the insulator's, and that for electrons is the insulator's conduction edge less the channel's. By our own rule, the glass's valence edge passes over one filled level for every 20 anions, which in oxides usually puts it 0.2 to 0.7 eV under the highest, and with nitrogen can put it further. Its conduction edge passes over up to as many empty levels that are spread over fewer than ten atoms.", "run_times": ["r²SCAN and HSE06 on the channel's crystal (4 atoms): 11 s on 16 vCPUs (Intel Xeon).", "melt, quench and vibrations of the glass with PET-MAD, 6 runs (107 atoms): 2,692 to 2,924 s each on 4 vCPUs (AMD EPYC).", "r²SCAN relaxation of the glass in the DFT code, 6 runs (107 atoms): 212 to 533 s each on 16 vCPUs (AMD EPYC, Intel Xeon).", "levels of the glass in the DFT code, once with HSE06 and twice with dielectric-dependent PBE0, 6 runs (107 atoms): 325 to 610 s each on 16 vCPUs (AMD EPYC, Intel Xeon).", "melt and quench of the insulator on the channel with PET-MAD, 10 runs (289 atoms): 1,182 to 1,718 s each on 16 vCPUs (AMD EPYC).", "r²SCAN relaxation of the stack in the DFT code, 10 runs (379 atoms): 376 to 1,100 s each on 16 vCPUs (AMD EPYC, Intel Xeon)."]}